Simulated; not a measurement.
{"formula": "K3Y3PaS8", "space_group": "R-3m", "property": "magnetic ordering temperature, exchange couplings and magnons", "method": {"name": "r²SCAN+rVV10 fit to collinear orders' energies, with a classical Monte Carlo", "program": "The DFT code and UppASD 6.0.2", "known_error": "Our tests had too few crystals with such spins to give its error."}, "notes": ["These values belong to the calculated collinear order, which may well not be the real one, and another order would have others.", "The couplings are from the energies of collinear orders, with the relaxed crystal held. 6 runs were made, in cells of up to 30 atoms. The k-meshes have 24 to 32 points.", "The Curie–Weiss temperature is much rougher than an ordering temperature, and can have the wrong sign where couplings compete.", "With the same couplings, quantum spins S would have mean-field and Curie–Weiss temperatures (S + 1)/S times as large as these classical ones.", "The remaining notes are on the crystal's structure and ground state.", "Few compounds of Pa have been made, so a missing competing phase is likelier than usual.", "A partly filled 5f shell has several states in r²SCAN, and a calculation can end in one that is up to 0.1 eV per atom above the lowest, with another gap and another ranking of the magnetic orders.", "r²SCAN puts the filled 5f levels of protactinium too high and the empty ones too low, so the real gap may be much wider than r²SCAN's.", "With spin–orbit coupling a gap in r²SCAN+rVV10 is usually too narrow, so it needn't be nearer the real one than the gap without.", "r²SCAN+rVV10 can choose the wrong magnetic order, or give one to a crystal that really has none."], "caution": "Some of these results are doubtful; see the notes after them.", "values": {"curie_temperature_K": null}, "structure": {"cell": {"a": 8.042, "c": 22.028}, "sites": [["K", "9d", 0.5, 0, 0.5], ["Y", "9e", 0.5, 0, 0], ["Pa", "3a", 0, 0, 0], ["S", "6c", 0, 0, 0.2659], ["S", "18h", 0.1659, 0.8341, 0.0669]], "relaxed_in": "r²SCAN+rVV10", "starting_structure": "a calculated one from the Alexandria database"}, "ground_state": {"method": "r²SCAN+rVV10", "program": "dft", "energy_above_hull_meV_per_atom": 21, "magnetic_order": "ferromagnetic", "kind_of_order_is_decided_in_this_method": false}, "notes_on_the_results": {"notes": ["Because of the f moments of Pa, none of the figures below is given as a value.", "They are fitted to E = −Σ J e·e over pairs of unit vectors, so a positive J favours parallel spins. There are 2 couplings, out to 8.7 Å, which take in those of longer bonds. The fit misses the energies by 0.00 meV per spin, where those energies span 0.29 meV per spin. The spins are Pa 1.0 μB, by the orders' net moments. Spin–orbit coupling is left out, and the functional describes the f moments of Pa badly, so what follows may be far from the truth. One of the orders lies 0.28 meV per spin below the calculated order.", "The chief couplings in meV, each with the first atom's number of such neighbours: Pa–Pa −0.07 (6 at 8.04 Å), 0.00 (6 at 8.69 Å).", "All of one atom's couplings add up to: Pa −0.42 meV.", "Cooled in UppASD, the model ends in a spiral or canted state, 0.32 meV per spin below this order. In that state the Pa–Pa pairs at 8.04 Å that are parallel in this order have a mean cosine of −0.50, and the Pa–Pa pairs at 8.69 Å that are parallel in this order have a mean cosine of 0.00.", "In a classical Monte Carlo (UppASD) the cooled state orders at 0.26 K, against 0.83 K in mean field. That state isn't the collinear order that was calculated. In one direction its order has next to no stiffness, since its layers or chains are hardly coupled or since couplings cancel, and a lone layer or chain of such spins never quite orders. So the Monte Carlo's figure is only an estimate: the temperature at which the order spreads across the finite sample that was simulated, or across one of its layers. Whether and where the real crystal orders would depend on its anisotropy and on quantum fluctuations, which are left out. The Curie–Weiss temperature is −1.6 K for these classical spins.", "The remaining notes are on the crystal's structure and ground state.", "The ground state's moments on protactinium are the spins alone, without the orbital moments that spin–orbit coupling brings. The real moments on protactinium, and their order, may be quite different, or they may vanish.", "The magnetic order is undecided, since the lowest states are too close to rank with confidence. The spins lie 8.0 Å or more apart and hardly couple, so they would be paramagnetic at all but the lowest temperatures.", "The gap depends on the order: in r²SCAN+rVV10 and on the same k-points, another state, with opposed spins and no net moment, has a gap that is 0.06 eV wider."]}, "run_times": {"this_property": ["r²SCAN+rVV10 single point, 6 runs (30 atoms, spin-polarised): from 26 s (32 k-points) to 45 s (24 k-points) on 16 vCPUs (Intel Xeon), summing to 3.5 min.", "UppASD, classical Heisenberg Monte Carlo temperature scan with the model's ground state (1 spin and 6 couplings per cell, supercells of some thousands of spins): 43 s on 16 vCPUs (Intel Xeon).", "Together these used 68 vCPU-minutes."]}}